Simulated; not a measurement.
{"formula": "Gd3IrGa2AlGe2", "space_group": "Amm2", "property": "Bader charges", "method": {"name": "r²SCAN, with Bader's analysis of the density", "program": "our DFT code", "known_error": "In our tests on over 100 crystals, our DFT code's and VASP's mean charges of an element differed by 0.01 e in the median, and by about 0.3 e at most, in perchlorates, where our DFT code's match a calculation with all the electrons."}, "notes": ["A Bader charge is not an oxidation state: in a salt it's usually smaller, and in an alloy it also counts how the atoms share the space.", "Our own script averages the atoms' charges, and gives any maximum of the density on a bond between two like atoms of a non-metal or metalloid to those atoms.", "Electrons between the atoms, as in an electride, count as an atom's unless the density has a maximum there.", "The values leave out spin–orbit coupling.", "The remaining notes are on the crystal's structure and ground state.", "r²SCAN can choose the wrong magnetic order in a metal."], "caution": "The crystal's structure or ground state is in some doubt; see the notes after the results.", "values": {"mean_charges_e": {"Gd": 1.46, "Ir": -2.46, "Ga": -0.04, "Al": 1.47, "Ge": -1.65}, "mean_basin_volumes_Å3": {"Gd": 17.8, "Ir": 28.5, "Ga": 17.6, "Al": 9.8, "Ge": 26.7}}, "structure": {"cell": {"a": 4.241, "b": 12.186, "c": 6.977}, "sites": [["Gd", "2a", 0, 0, 0], ["Gd", "4d", 0, 0.2073, 0.3855], ["Ir", "2a", 0, 0, 0.583], ["Ga", "4e", 0.5, 0.115, 0.7024], ["Al", "2b", 0.5, 0, 0.3653], ["Ge", "4e", 0.5, 0.1646, 0.0923]], "relaxed_in": "r²SCAN", "starting_structure": "a calculated one from the Open Quantum Materials Database"}, "ground_state": {"method": "r²SCAN", "program": "our DFT code", "energy_above_hull_meV_per_atom": 9, "magnetic_order": "antiferromagnetic", "kind_of_order_is_decided_in_this_method": false}, "notes_on_the_results": {"notes": ["The remaining notes are on the crystal's structure and ground state.", "The magnetic order is undecided, since the lowest states are too close to rank with confidence."]}, "run_times": {"this_property": ["Our DFT code, r²SCAN single point with Bader charges (18 atoms, 240 k-points, spin-polarised): 1.8 min on 16 vCPUs (Intel Xeon)."]}}